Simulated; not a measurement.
{"formula": "BaTiO3", "space_group": "P4mm", "property": "a dopant's or impurity's charge states, levels and formation energy", "of": {"defect": "Br on O's site", "site": ["O", "1b", 0.5, 0.5, 0.0394]}, "series": ["Guests on O's site in BaTiO3 (P4mm)", "Br on O's site in different crystals"], "results": {"r²SCAN": {"method": {"name": "r²SCAN supercell at one k-point, searched from several starting structures in PBEsol, corrected for its size, and set against HSE06's band edges, with the energies of the states that are stable or nearly so from a larger supercell of 130 atoms", "program": "VASP 6.6.1 for the supercells and the alignment of the band edges, and our DFT code for the host's permittivities, gap in HSE06 and competing phases, with our own scripts for the search, the relaxations and the size correction", "known_error": "As it's run here, 16 levels of single donors were 0.12 eV from measured ones on average, or 39% of their mean depth. It gave no value for 4 more, which may be the harder ones. The tests of the method as it's run here weren't blind: the calculation, and our rules for which values count, were refined after results on those cases had been seen, though nothing was fitted to them. With earlier builds and no larger supercell, a blind test missed our pass mark on 20 donors, whose depths were 0.15 eV from measured ones on average (75% of the mean depth). Formation energies were checked only for 8 interstitial 3d metals in Si, and were 0.43 eV (16%) from measured ones on average, and mostly too low.", "formation_energies": "They are VASP's, all lowered by 0.26 eV, which is our DFT code's difference from it on single points at a charge of +1, each with its own elements. That is because VASP's PAW files here are lighter."}, "values": {"host_band_gap_in_HSE06_eV": 3.31, "stable_charges": [1, 0], "further_charges_may_be_stable": true, "transition_levels": [{"charges": "+1/0", "rests_on": "a hydrogen-like model with r²SCAN's band mass", "above_valence_band_eV": 3.31, "below_conduction_band_eV": 0.0, "kind": "shallow donor"}], "formation_energy_with_fermi_level_at_valence_band_top_eV": {"+1": 0.38, "0": 3.68}, "formation_energy_with_fermi_level_in_mid_gap_eV": 2.03, "growth_for_these_energies": {"favours_the_defect": "most", "chemical_potentials_from_elements_at_0_K_eV": {"Br": -2.98, "O": -4.87}, "in_equilibrium_with": ["solid BaBr₂ from the Materials Project", "solid TiO from the Materials Project"]}}, "bader_charges": {"method": "Bader's partition of r²SCAN's density in our DFT code, on VASP's structures and spins, in units of e. They are usually much smaller than formal charges.", "by_the_cell's_charge": {"+1": {"guest": -0.63, "atom_that_it_replaces": -1.27, "nearest_neighbours": [{"element": "Ba", "count": 4, "mean_charge": 1.56, "in_the_perfect_crystal": 1.57}, {"element": "Ti", "count": 2, "mean_charge": 2.25, "in_the_perfect_crystal": 2.3}, {"element": "O", "count": 8, "mean_charge": -1.27, "in_the_perfect_crystal": -1.3}]}}}, "second_code": {"method": "Our DFT code repeated the stable states in r²SCAN as single points on VASP's structures and spins, with its own PAW files and its own energies of the elements. It then searched each for a lower electronic state, with the spin free and the atoms held. The structures, the band edges, any change in a larger supercell and any hydrogen-like estimate are taken from the first calculation, so those aren't checked.", "formation_energy_from_the_elements_in_mid_gap": {"VASP_eV": 4.18, "dft_eV": 3.92, "difference_as_percent": -6.2}, "search_by_charge": {"+1": "It found no state more than 0.05 eV lower."}}}, "HSE06": {"method": {"name": "HSE06 supercell at one k-point, with the atoms relaxed from where r²SCAN left them after a search in PBEsol, and corrected for its size, with r²SCAN's changes of energy in a larger supercell of 130 atoms", "program": "Our DFT code, after the semilocal runs in VASP 6.6.1, with our own scripts for the search, the relaxations and the size correction", "known_error": "As it's run here, 19 levels of single donors were 0.10 eV from measured ones on average, or 32% of their mean depth. It gave no value for 1 more, which may be the harder ones. The tests of the method as it's run here weren't blind: the calculation, and our rules for which values count, were refined after results on those cases had been seen, though nothing was fitted to them. With an earlier build of VASP, no larger supercell and the atoms held, a blind test missed our pass mark on 20 donors, whose depths were 0.13 eV from measured ones on average (59% of the mean depth)."}, "values": {"host_band_gap_eV": 3.35, "stable_charges": [1, 0], "further_charges_may_be_stable": true, "transition_levels": [{"charges": "+1/0", "above_valence_band_eV": 3.2, "below_conduction_band_eV": 0.15}]}}, "DD-RSH-CAM": {"method": {"name": "DD-RSH-CAM supercell at one k-point, with the atoms relaxed from where r²SCAN left them after a search in PBEsol, and corrected for its size, with r²SCAN's changes of energy in a larger supercell of 130 atoms", "program": "Our DFT code, after the semilocal runs in VASP 6.6.1, with our own scripts for the search, the relaxations and the size correction", "known_error": "As it's run here, 20 levels of single donors were 0.15 eV from measured ones on average, or 50% of their mean depth, and mostly too deep. The tests of the method as it's run here weren't blind: the calculation, and our rules for which values count, were refined after results on those cases had been seen, though nothing was fitted to them. With an earlier build of VASP, no larger supercell and the atoms held, a blind test missed our pass mark on 17 donors, whose depths were 0.19 eV from measured ones on average (79% of the mean depth)."}, "values": {"host_band_gap_eV": 4.31, "stable_charges": [1, 0], "further_charges_may_be_stable": true, "transition_levels": [{"charges": "+1/0", "above_valence_band_eV": 3.5, "below_conduction_band_eV": 0.82}], "capture_of_a_carrier": {"charge_before": 0, "captures": "hole", "zero_phonon_line_eV": 3.5, "relaxation_energy_eV": 0.89, "mean_phonon_energy_meV": 83, "huang_rhys_factor": 10.7, "classical_barrier_to_nonradiative_capture_eV": 1.91, "emission_peak_if_radiative_eV": 2.61, "emission_width_at_300_K_eV": 0.67}}}}, "formation_energy_from_the_elements_in_mid_gap": {"about": "The guest comes from its element at 0 K, and any atom that it replaces returns to its own, so no compound limits their chemical potentials. The Fermi level is in the middle of HSE06's gap, and each method has its own lowest charge there. The elements have r²SCAN's structures and magnetic orders in each method, but for weak moments and moves worth under 0.05 eV, and any change that r²SCAN found in a larger supercell is added in each. Unless it's noted otherwise, the r²SCAN and rev-vdW-DF2 values are VASP's, shifted by our DFT code's difference from it on single points in r²SCAN. The HSE06 value comes from the same code and supercells as its levels, with no dispersion forces. The rev-vdW-DF2 value comes from single points in VASP on r²SCAN's structures and spins, at each charge within 0.5 eV of the lowest in r²SCAN. HSE06's and rev-vdW-DF2's formation energies haven't been checked against measurements. The shift of VASP's values is 0.26 eV downwards.", "r²SCAN": {"program": "VASP, shifted towards our DFT code", "charge": 1, "energy_eV": 3.92}, "HSE06": {"program": "our DFT code", "charge": 1, "energy_eV": 3.59, "by_charge_with_fermi_level_at_valence_band_top_eV": {"+1": 1.92, "0": 5.12}}, "rev-vdW-DF2": {"program": "VASP, shifted towards our DFT code", "charge": 1, "energy_eV": 3.96}, "agreement": {"on_the_sign": "they agree", "spread_eV": 0.37, "spread_as_percent_of_the_mean_size": 10}}, "explaining_quantities": {"about": "These are for the first supercell, and the charges that came out stable, except those whose energy is only an estimate. Each functional relaxes from the last one's structure, and stops once it's predicted to gain under 8 meV more (16 in r²SCAN, after its first step), so distances may be a few hundredths of an Å off its own minimum, or still the last one's. One k-point can split bonds that should be equal, by as much as 6% for a soft centre in a narrow gap, and so a splitting of that size doesn't show a real distortion. A guest's move off its site may be false too. Orbitals are Kohn–Sham ones at the supercell's one k-point, which misses the band edges, and count from that functional's own valence-band top with no correction for the cell's charge, so they aren't transition levels. The nearest atoms needn't all be bonded.", "host_band_edges_on_r²SCAN's_structure_with_the_mean_potentials_aligned": {"r²SCAN": {"valence_band_top_eV": 0.0, "conduction_band_bottom_eV": 2.18}, "HSE06": {"valence_band_top_eV": -0.72, "conduction_band_bottom_eV": 2.58}}, "r²SCAN": {"moments_and_shares": "within VASP's atomic spheres", "nearest_atoms_of_the_replaced_atom_Å": {"Ti": [1.85, 2.26]}, "by_charge": {"+1": {"nearest_atoms_Å": {"Ti": [2.42, 2.46], "O": [2.92, 2.93, 2.93, 2.94, 2.94, 2.95, 2.95, 2.95], "Ba": [2.96, 2.97]}, "guest_off_its_site_Å": 0.06, "largest_move_of_a_host_atom_Å": 0.52, "the_cell's_moment_μB": 0, "highest_filled_orbital": {"eV": -0.23, "percent_on_the_guest": 0}, "lowest_empty_orbital": {"eV": 2.44, "percent_on_the_guest": 0}}}}, "HSE06": {"moments_and_shares": "Hirshfeld's and Voronoi's, in our DFT code", "nearest_atoms_of_the_replaced_atom_Å": {"Ti": [1.8]}, "by_charge": {"+1": {"nearest_atoms_Å": {"Ti": [2.44, 2.46], "Ba": [2.93, 2.96], "O": [2.94, 2.95, 2.95, 2.95, 2.95, 2.95, 2.96, 2.97]}, "guest_off_its_site_Å": 0.09, "largest_move_of_a_host_atom_Å": 0.55, "the_cell's_moment_μB": 0, "highest_filled_orbital": {"eV": -0.31, "percent_on_the_guest": 1}, "lowest_empty_orbital": {"eV": 3.76, "percent_on_the_guest": 1}}, "0": {"nearest_atoms_Å": {"Ti": [2.44, 2.46], "O": [2.93, 2.94, 2.94, 2.95, 2.95, 2.95, 2.96, 2.98], "Ba": [2.96, 2.96]}, "guest_off_its_site_Å": 0.1, "largest_move_of_a_host_atom_Å": 0.54, "the_cell's_moment_μB": 1, "moment_on_the_guest_μB": 0.0, "highest_filled_orbital": {"eV": 2.18, "percent_on_the_guest": 0}, "lowest_empty_orbital": {"eV": 3.72, "percent_on_the_guest": 0}}}}, "DD-RSH-CAM": {"moments_and_shares": "Hirshfeld's and Voronoi's, in our DFT code", "nearest_atoms_of_the_replaced_atom_Å": {"Ti": [1.78]}, "by_charge": {"+1": {"nearest_atoms_Å": {"Ti": [2.45, 2.47], "Ba": [2.94, 2.97], "O": [2.94, 2.94, 2.95, 2.95, 2.96, 2.96, 2.97, 2.98]}, "guest_off_its_site_Å": 0.11, "largest_move_of_a_host_atom_Å": 0.56, "the_cell's_moment_μB": 0, "highest_filled_orbital": {"eV": -0.32, "percent_on_the_guest": 1}, "lowest_empty_orbital": {"eV": 4.73, "percent_on_the_guest": 1}}, "0": {"nearest_atoms_Å": {"Ti": [2.44, 2.46], "O": [2.94, 2.94, 2.95, 2.95, 2.95, 2.96, 2.96], "Ba": [2.96, 2.96, 2.98]}, "guest_off_its_site_Å": 0.12, "largest_move_of_a_host_atom_Å": 0.54, "the_cell's_moment_μB": 1, "moment_on_the_guest_μB": 0.0, "highest_filled_orbital": {"eV": 1.63, "percent_on_the_guest": 0}, "lowest_empty_orbital": {"eV": 4.67, "percent_on_the_guest": 0}}}}}, "structure": {"host": {"relaxed_in": "r²SCAN", "relaxed_by": "our DFT code", "cell": {"a": 3.972, "c": 4.113}, "sites": [["Ba", "1a", 0, 0, 0], ["Ti", "1b", 0.5, 0.5, 0.4818], ["O", "1b", 0.5, 0.5, 0.0394], ["O", "2c", 0.5, 0, 0.5223]], "starting_structure": "a measured one from the Crystallography Open Database"}, "defect_in_r²SCAN": {"supercell_vectors_Å": [[-3.972, -7.944, -4.113], [3.972, -7.944, 4.113], [-7.944, 3.972, 4.113]], "the_16_nearest_atoms_from_the_guest_by_charge_Å": {"+1": [["Ti", 0.0, 0.02, 2.42], ["Ti", -0.04, 0.02, -2.46], ["O", 0.03, -1.96, 2.17], ["O", -1.97, 0.03, 2.17], ["O", 0.0, 1.98, -2.16], ["O", 1.99, 0.01, -2.17], ["O", 1.98, 0.03, 2.17], ["O", 0.01, -1.97, -2.19], ["O", 0.02, 1.99, 2.17], ["O", -1.96, 0.02, -2.2], ["Ba", 2.11, -2.07, -0.07], ["Ba", -2.12, -2.08, -0.09], ["Ba", 2.09, 2.11, -0.04], ["Ba", -2.11, 2.11, -0.08], ["O", 0.02, -3.88, 0.02], ["O", -3.9, 0.03, 0.06]]}}}, "notes": {"on all the methods": ["By its imaginary polar vibration the perfect crystal would distort at 0 K, and these numbers are for the undistorted form.", "Charges from +1 to −1 were calculated, in a supercell of 60 atoms whose images lie 9.8 Å apart. There, at one mean-value k-point, away from Γ, VASP relaxed 20 defect structures with PBEsol, and then, with r²SCAN, the best at each charge that the defect held. A relaxation stops, often at its first step in the second functional, once it is predicted to gain under 4 meV more in the first or 8 meV in the second (16 after its first step), and that gain is counted. One that runs out of steps may have up to 50 meV left. The size correction (after Kumagai and Oba) uses a static permittivity taken as 21 to over 200 by axis. In our DFT code's perturbation theory with r²SCAN a polar vibration is imaginary, at 130i cm⁻¹, so the crystal has no static permittivity of its own, and that vibration is taken as real and very soft. Of the structures in PBEsol, 4 began from random distortions on the reported site, at a charge of +1. Where PBEsol left other forms near the best there, the lowest few were relaxed in r²SCAN too. That stage found no clearly lower state that is counted. Each of two sites of O had its own search through the charges. The numbers here are for the site O1, on which the defect costs least in r²SCAN, to within 0.05 eV, at a charge of +1.", "At a charge of −1 the extra electrons spread widely from each of the search's usual starting structures that settled in PBEsol, whose conduction band lies too low. So two distorted starting structures were relaxed again at a k-point where that band lies 0.15 eV higher. None gave a settled structure with those electrons localised in the gap. A DX centre isn't ruled out.", "The levels on the other site are only for information, and are from r²SCAN's energies in the first supercell, counted from HSE06's valence-band top. On O2 it costs 0.51 eV more in mid-gap, and has (+1/0) shallow, under 0.01 eV from the conduction-band bottom by a hydrogen-like model.", "Only the nearest neighbours are listed, so longer bonds may be left out.", "An element's sites are numbered in the order in which the structure lists them.", "Every value leaves out spin–orbit coupling, which in r²SCAN hardly changes the host's gap.", "The host was relaxed with its symmetry kept. On a coarser k-mesh that both codes took, VASP's gap with the supercell's PAW files differs from our DFT code's in HSE06 by −0.095 eV (−2.9%), and in DD-RSH-CAM by −0.104 eV (−2.4%). The conduction-band bottom is set by our DFT code's gap, so depths below it from VASP's cells would change by as much against VASP's own.", "DD-RSH-CAM's share of exact exchange comes from the electronic permittivity in r²SCAN, and wasn't made self-consistent. Fitted to the screening in the random-phase approximation on r²SCAN's bands, its inverse range is 1.45 Å⁻¹.", "The search can still miss a lower structure. In 91 settled defects of a random sample, twelve further random starting structures at each charge that they held lowered the least energy at some Fermi level by over 0.1 eV in 11, in r²SCAN's first supercell. The median of those falls was 0.4 eV (17% of the gap), and the largest 1.9 eV. Counting unstable charges too, 27 of 424 states fell by over 0.1 eV. This record's values include no such further random structures.", "To scale any error here, 0.1 eV is 3% of this crystal's gap in HSE06. The tests and other runs of ours that the methods' notes cite mostly used earlier builds of the programs."], "on r²SCAN": ["Aligned by the mean electrostatic potential, HSE06's valence-band top lies 0.73 eV below r²SCAN's, and its conduction-band bottom 0.40 eV above r²SCAN's, whose gap is 2.18 eV with the supercell's settings. Unless it is said below, a deep level stays put while those edges move, so its depth changes by that edge's shift.", "With r²SCAN, VASP also relaxed the states that are stable or nearly so in a larger supercell, of 130 atoms whose images lie 12.6 Å apart, and corrected them likewise. That changed their energies by −0.03 eV at +1. The results include those changes, while the structures are the first cell's. Any other charge takes the change of the nearest one that was repeated. Counting from the valence-band top, the first cell alone gave (+1/0) shallow, under 0.01 eV from the conduction-band bottom by a hydrogen-like model.", "The level (+1/0) is shallow: no deeper state of its electron was found by a search that began in PBEsol, and a hydrogen-like model with a calculated band mass of 0.67 free-electron masses binds it by under 0.01 eV.", "At a charge of +1, it has 2 Ti at 2.42 to 2.46 Å, 8 O at 2.92 to 2.95 Å and 4 Ba at 2.96 to 2.99 Å, where O had 2 Ti at 1.82 to 2.29 Å, 4 Ba at 2.81 Å and 8 O at 2.81 to 2.91 Å.", "Br₂ and O₂ are taken as no richer than at 1000 K and 1 bar, and all else is at 0 K.", "In such a compound of Ti, HSE06's gap may be too wide as well as too narrow, and the levels' depths err with it. The edges' error also passes into the formation energies of charged states, and of those with a shallow or localised carrier.", "The chemical potentials rest on energies at 0 K in r²SCAN, by our DFT code, of the elements, the host and any competing phases, each relaxed within its symmetry and searched for lower magnetic states in small cells. Those phases were picked from lists of known and predicted crystals by earlier calculations and learned potentials' estimates, so one may have been missed. Unmeasured cells that seem to be only the host with a little of the guest weren't counted.", "The formation energy depends only on the difference between the two chemical potentials, and other pairs may give the same."], "on HSE06": ["Our DFT code then relaxed the perfect cell and two of the defect's structures in HSE06, on the same lattice. The perfect cell's atoms moved by up to 0.03 Å, which gained 0.16 eV, and the defect's structures were given the same moves beforehand. The valence-band top and the gap of 3.35 eV are HSE06's by our DFT code for the crystal's own cell, whose atoms were relaxed likewise, but on a k-mesh and with its symmetry kept. That widened the gap by 0.04 eV.", "At each structure's end our DFT code searched for a lower electronic state, with the net spin free. The atoms were held in that search, so it can miss a state that is lower only once they have moved. For the states that count it found none more than 0.03 eV lower.", "With r²SCAN, VASP also relaxed the states that are stable or nearly so in a larger supercell, of 130 atoms whose images lie 12.6 Å apart, and corrected them likewise. That changed their energies by −0.03 eV at +1. HSE06 wasn't run in that cell, and its energies at those charges are given the same changes. Any other charge takes the change of the nearest one that was repeated.", "As the Fermi level rises through the gap, the defect's charge goes from +1 to 0. (+1/0) lies 3.20 eV above the valence-band top and 0.15 eV below the conduction-band bottom. No negative state was found to be stable in the gap.", "Counting from the valence-band top, the study from r²SCAN's energies, in HSE06's gap of 3.31 eV on r²SCAN's structure, has (+1/0) shallow, under 0.01 eV from the conduction-band bottom by a hydrogen-like model.", "The defect's own relaxation in HSE06 gained 0.23 eV at +1 and 0.40 eV at 0.", "At a charge of 0 the defect can capture a hole from the valence-band top, which frees 3.20 eV. Of that relaxation, 0.12 eV is the correction for the cell's size, mostly for the ions' polarisation beyond it. The motion and its forces are only those within the cell. By the forces that set off that motion, the phonons' mean energy is 80 meV, and so the Huang–Rhys factor is 9.3. That makes the band 0.57 eV wide at half its height in the cold, and 0.60 eV at 300 K. The two states' parabolas cross 2.0 eV up, which is the classical barrier to capture without light. Any error in HSE06's gap passes into these energies. Stiff modes rule the phonons' mean energy, so the Huang–Rhys factor is a lower bound. This hybrid's light, as it's calculated here, wasn't checked against measurement.", "In such a compound of Ti, HSE06's gap may be too wide as well as too narrow, and the levels' depths err with it."], "on DD-RSH-CAM": ["Our DFT code then relaxed the perfect cell and two of the defect's structures in DD-RSH-CAM, on the same lattice. The perfect cell's atoms moved by up to 0.04 Å, which gained 0.24 eV, and the defect's structures were given the same moves beforehand. The valence-band top and the gap of 4.31 eV are DD-RSH-CAM's by our DFT code for the crystal's own cell, whose atoms were relaxed likewise, but on a k-mesh and with its symmetry kept. That widened the gap by 0.05 eV. DD-RSH-CAM's share of exact exchange falls from 100% at short range to 18% at long range, which is the inverse of the crystal's electronic permittivity, and is half way between at 0.3 Å. Where a band edge is made of d levels whose shell isn't full, DD-RSH-CAM's gap can be far too wide: by 1 to 3 eV in the monoxides from MnO to NiO (Liu et al., 2020, J. Phys.: Condens. Matter 32, 015502). In our tests it is 0.7 eV too wide in TiO₂, whose shell is empty, and in LiCoO₂, whose cobalt has no moment, it is 6.5 eV where HSE06 gives 4.2.", "At each structure's end our DFT code searched for a lower electronic state, with the net spin free. The atoms were held in that search, so it can miss a state that is lower only once they have moved. For the states that count it found none more than 0.03 eV lower.", "With r²SCAN, VASP also relaxed the states that are stable or nearly so in a larger supercell, of 130 atoms whose images lie 12.6 Å apart, and corrected them likewise. That changed their energies by −0.03 eV at +1. DD-RSH-CAM wasn't run in that cell, and its energies at those charges are given the same changes. Any other charge takes the change of the nearest one that was repeated.", "As the Fermi level rises through the gap, the defect's charge goes from +1 to 0. (+1/0) lies 3.50 eV above the valence-band top and 0.82 eV below the conduction-band bottom. No negative state was found to be stable in the gap.", "Counting from the valence-band top, the study from r²SCAN's energies, in HSE06's gap of 3.3 eV, has (+1/0) shallow, under 0.01 eV from the conduction-band bottom by a hydrogen-like model.", "At a charge of +1, it has 2 Ti at 2.46 Å, 4 Ba at 2.94 to 2.99 Å and 8 O at 2.94 to 2.98 Å, where O had 2 Ti at 1.76 to 2.36 Å, 8 O at 2.78 to 2.94 Å and 4 Ba at 2.82 Å.", "The defect's own relaxation in DD-RSH-CAM gained 0.29 eV at +1 and 0.78 eV at 0.", "At a charge of 0 the defect can capture a hole from the valence-band top, which frees 3.50 eV. The atoms then move, by 2.0 amu^½ Å in mass-weighted distance, and give 0.89 eV to phonons, so the emission peaks at 2.61 eV. Of that relaxation, 0.10 eV is the correction for the cell's size, mostly for the ions' polarisation beyond it. The motion and its forces are only those within the cell. By the forces that set off that motion, the phonons' mean energy is 83 meV, and so the Huang–Rhys factor is 11. That makes the band 0.64 eV wide at half its height in the cold, and 0.67 eV at 300 K. The two states' parabolas cross 1.9 eV up, which is the classical barrier to capture without light. Any error in DD-RSH-CAM's gap passes into these energies. Stiff modes rule the phonons' mean energy, so the Huang–Rhys factor is a lower bound. This hybrid's light, as it's calculated here, wasn't checked against measurement."]}, "run_times": ["HSE06 single point, with a search for lower states, in our DFT code, 2 runs (60 atoms): 121 to 219 s each on 8 vCPUs (AMD EPYC).", "HSE06 relaxation, with a search for lower states, in our DFT code, 3 runs (60 atoms): 163 to 1,093 s each on 8 vCPUs (AMD EPYC, Intel Xeon).", "HSE06 band edges of the host in our DFT code (5 atoms): 8 s on 16 vCPUs (AMD EPYC).", "HSE06 relaxation of the host's own cell in our DFT code (5 atoms): 14 s on 8 vCPUs (AMD EPYC).", "HSE06 band edges of the host in our DFT code (5 atoms): 40 s on 8 vCPUs (Intel Xeon).", "DD-RSH-CAM single point, with a search for lower states, in our DFT code, 2 runs (60 atoms): 339 to 466 s each on 8 vCPUs (AMD EPYC, Intel Xeon).", "DD-RSH-CAM relaxation, with a search for lower states, in our DFT code, 3 runs (60 atoms): 299 to 3,350 s each on 8 vCPUs (AMD EPYC, Intel Xeon).", "DD-RSH-CAM band edges of the host in our DFT code (5 atoms): 9 s on 16 vCPUs (AMD EPYC).", "DD-RSH-CAM relaxation of the host's own cell in our DFT code (5 atoms): 21 s on 8 vCPUs (AMD EPYC).", "DD-RSH-CAM band edges of the host in our DFT code (5 atoms): 21 s on 8 vCPUs (AMD EPYC).", "HSE06 single point of a reference in our DFT code, 2 runs (2 to 4 atoms): 10 to 15 s each on 8 vCPUs (AMD EPYC).", "r²SCAN single point, with a search for lower states, in our DFT code, 2 runs (60 atoms): 29 to 65 s each on 8 vCPUs (AMD EPYC, Intel Xeon).", "r²SCAN single point of a reference in our DFT code, 2 runs (2 to 4 atoms): 4 to 9 s each on 8 vCPUs (AMD EPYC, Intel Xeon)."]}